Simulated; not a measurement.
{"formula": "Ba2ScPt4Sn3", "space_group": "P-4m2", "property": "Mössbauer parameters", "of": {"nucleus": "119Sn"}, "method": {"name": "r²SCAN", "program": "dft", "known_error": "In our tests its isomer shifts missed 27 measured ones by 0.12 mm/s on average, and its splittings were typically a quarter off, and too large for tin(II)."}, "notes": ["The parameters are for atoms at rest. Velocities are for the γ ray of 23.87 keV. The splitting has the sign of eQVzz, for the excited level's tabulated quadrupole moment Q of −132 mb (Stone, IAEA, INDC(NDS)-0833, 2021). A site's number counts its element's sites in the structure's order.", "The isomer shift is against CaSnO₃ or SnO₂, from the density at the nucleus by a straight line that is fitted to the measured shifts of 27 sites. How well it ranks similar crystals hasn't been tested.", "Spin–orbit coupling is left out, which can move the gradients at and beside Pt and Sn. In our tests it moved some heavy elements' by next to nothing, and Bi's in Bi₂Se₃ by over half."], "values": {"sites": {"Sn1": {"isomer_shift_mm_per_s": 1.61, "quadrupole_splitting_mm_per_s": -0.14, "Vzz_1e21_V_per_m2": 1.66, "asymmetry": 0, "Vzz_axis": "along c"}, "Sn2": {"isomer_shift_mm_per_s": 1.75, "quadrupole_splitting_mm_per_s": 0.23, "Vzz_1e21_V_per_m2": -2.78, "asymmetry": 0.19, "Vzz_axis": "along c (towards a neighbouring Pt)"}}, "mean_isomer_shift_mm_per_s": 1.7}, "structure": {"cell": {"a": 4.682, "c": 11.022}, "sites": [["Ba", "2g", 0, 0.5, 0.2591], ["Sc", "1a", 0, 0, 0], ["Pt", "1c", 0.5, 0.5, 0.5], ["Pt", "1d", 0, 0, 0.5], ["Pt", "2g", 0, 0.5, 0.8687], ["Sn", "1b", 0.5, 0.5, 0], ["Sn", "2g", 0, 0.5, 0.6214]], "relaxed_in": "r²SCAN", "starting_structure": "a calculated one from the Alexandria database"}, "ground_state": {"method": "r²SCAN", "program": "dft", "energy_above_hull_meV_per_atom": 79, "magnetic_order": "none"}, "notes_on_the_results": {"notes": ["By Löwdin's projections, Sn1's valence shell holds 1.40 s and 3.02 p electrons, of which the p orbital along the axis of Vzz holds 0.97 electrons, and the two across it 1.02 each on average; Sn2's valence shell holds 1.39 s and 2.74 p electrons, of which the p orbital along the axis of Vzz holds 0.94 electrons, and the two across it 0.90 each on average. These counts move charge from anions to cations, so they compare only between sites with like neighbours, and to about 0.03 electron. In our tests an imbalance of under 0.2 electron followed the gradient poorly. In a few test crystals an s electron was worth about +3.6 mm/s of shift, and a p electron −0.4."]}, "run_times": {"this_property": ["r²SCAN single point with electric field gradients, 2 runs (10 atoms): 17 s (768 k-points) and 25 s (1,620 k-points) on 16 vCPUs.", "r²SCAN single point (10 atoms, 384 k-points): 1.7 min on 4 vCPUs (Intel Xeon).", "Together these used 18 vCPU-minutes."]}}